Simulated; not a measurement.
{"step": "Rh(acac)(cod)* → Rh(cod)* + acac*", "covered_by": "CO*, 9 in the cell, or 5.7 a nm²", "abbreviations": {"acac": "acetylacetonate, C5H7O2", "cod": "1,5-cyclooctadiene, C8H12"}, "face": "Rh(111)", "about": "Part of a network of reactions for the thermal atomic layer deposition of Rh on itself. The slab was cut from the crystal at rev-vdW-DF2's lattice (a = 3.811 Å), and is 6.6 Å thick, with its lowest 50% of atoms held. In rev-vdW-DF2's tests of this slab with Cl, CO and an adatom, a finer k-mesh than the energies' moved an energy of adsorption by up to 0.01 eV (0.6%), a wider cell (where the site was the same) by 0.04 eV (2.1%), and more held layers by 0.06 eV (3.0%), where the percentages are of those energies' mean size. The clean slab has no moment in rev-vdW-DF2, but r²SCAN+rVV10 has a magnetic state that is 3 meV an atom lower, which isn't used.", "method": "Plane-wave PAW DFT in our DFT code. rev-vdW-DF2 made the structures and vibrations, from starts that learned potentials proposed, and r²SCAN+rVV10, optB88-vdW and RPBE are single points on those structures. optB88-vdW is close kin to rev-vdW-DF2, so their agreement shows little. RPBE has no dispersion, so it binds large fragments too weakly, to the slab and to each other. A star marks what is adsorbed. Energies are electronic, with no zero-point energy unless they say so. PET-MAD ran with D3 dispersion. The slab is Rh100, with its lowest 50 atoms held, in a cell of 1.57 nm² by 25 Å, with a dipole correction. Its k-mesh is 2×2 shifted for structures and 3×3 for energies, which are extrapolated from a Gaussian smearing of 0.2 eV. Each energy had a search for lower electronic states. rev-vdW-DF2's also tested for a magnet, and the other methods have spin only where it found one. In a bond or a structure the slab's atoms are marked (s) and the layer's (l), and z is from the slab's highest atom under the layer alone. Atoms count as bonded within 1.22 times the sum of their covalent radii plus 0.1 Å, and hollows of different stacking aren't told apart. Wavenumbers are with the slab held still, so by the reduced mass the stretch of a bond to one of its atoms is too low, by up to about half where that atom is much the lighter. The layer is held still too, so the stretch of a heavy atom's bond to one of its light atoms can be several times too low. The layer's copies are spectators, and whatever the equation names is added to them. Every structure has that same count, which stay whole on the slab but are arranged anew, and its energy is taken against the layer alone, as its own search arranged it, which needn't be the lowest way. What is added can squeeze the spectators into the rest of a small cell, which can cost more than on a wide face at this coverage. Only a metal atom that is added, bare or in a complex, may bond to spectators, and not if one of its ligands is their like. Any other bond to one counts as another species, and so as another step. Whether such a layer would form, or last at a process's temperature, isn't tested here. Each reactant and product is at its lowest found, in a cell of its own with the whole layer. But Rh(acac)(cod)* was sought by landing the free molecule, so a lower form may lie behind a barrier. A path may pass through such a form, and the values still count from the given one.", "the_layer_alone_in_rev-vdW-DF2": {"copies_by_their_bonds": {"C to 3 Rh": 9}}, "search": "The learned potential PET-MAD began 32 scans, tried tops in 80 further arrangements of the spectators, and refined the lowest. DFT tried 3 of its lowest paths, and a lower one may exist. Moves between sites, of the spectators too, are taken to be faster than the step.", "known_errors": ["Against 15 barriers of small molecules on Ru, Rh, Ir and NiAl, derived from measurements (three are those of functionals that match molecular beams, one of them RPBE), the mean absolute error was 0.41 eV (46% of the mean size) in rev-vdW-DF2, 0.50 (55%) in r²SCAN+rVV10, 0.35 (39%) in optB88-vdW and 0.16 (18%) in RPBE. On average rev-vdW-DF2 put the 7 from the gas 0.56 eV (77%) too low, the 5 splittings on the surface 0.29 eV (31%) too low and the 3 recombinations 0.28 eV (22%) too high. In rev-vdW-DF2, 29 differences between them of over 0.2 eV (0.87 on average) were 58% off, and 86% had the right sign. So rev-vdW-DF2 missed our pass mark (0.2 eV and 25%, with differences under 50% off and 85% right in sign). RPBE met it. Trends between faces are barely tested. No measured case had a halogen, a precursor or a large ligand, or was on Mo or a silicide.", "In all 26 whole reactions that were checked against tabulated enthalpies (of metal halides, carbonyls and RuO₄), all four methods put the way from the gaseous precursor to the film too far uphill, by a mean 1.6 to 1.9 eV a molecule (47% to 57% of the mean size). Their spread doesn't show this error, and how it's shared among the steps is unknown.", "That check is of clean faces. Among spectators only two values were checked, water's binding among O on Ru and CO's barrier to burning among O on Rh (with 0.44 of a layer, against the measured 0.5), and the mean absolute error was 0.18 eV (20% of the mean size) in rev-vdW-DF2, 0.33 (37%) in r²SCAN+rVV10, 0.18 (21%) in optB88-vdW and 0.27 (30%) in RPBE. These are too few for a pass.", "A lower arrangement may exist. A fragment that is no step's reactant has seldom had such a start.", "Of 161 random states and tops on covered faces, a search twice as long from another seed found one lower by over 0.1 eV for 29 (18%), by 1.12 eV at most, and only a higher one for 25. It found one for 1 of the 2 that had none.", "In 14 random cases with no spin in the narrower cells, VASP's r²SCAN+rVV10 gave the saddles' heights over their two ends within 0.008 eV of this program's on average (1.0% of their mean size), and 0.04 eV at worst."], "outcome": "The top is a saddle that was converged on DFT's forces, with a negative curvature along its mode. DFT relaxations from its two sides gave the structures before and after it. Those could stop at 0.05 eV/Å, so either may be a shelf and no true minimum. It's the highest point of a path of several stages, not all of which DFT followed.", "top_above_the_reactants_eV": {"covered": {"rev-vdW-DF2": 0.42, "r²SCAN+rVV10": 0.59, "optB88-vdW": 0.4, "RPBE": 0.15, "range": "0.44 eV, 113% of their mean size (0.19 eV without RPBE)"}, "clean": {"rev-vdW-DF2": 0.35, "r²SCAN+rVV10": 0.48, "optB88-vdW": 0.36, "RPBE": 0.08}}, "top_above_the_free_molecule_eV": {"covered": {"rev-vdW-DF2": -2.43, "r²SCAN+rVV10": -3.16, "optB88-vdW": -2.73, "RPBE": 1.38, "range": "4.54 eV, 187% of their mean size (0.73 eV without RPBE)", "signs": "differ, but only by RPBE's"}, "clean": {"rev-vdW-DF2": -2.33, "r²SCAN+rVV10": -2.9, "optB88-vdW": -2.38, "RPBE": 0.59}}, "rise_of_the_top_from_the_clean_face_eV": {"rev-vdW-DF2": -0.1, "r²SCAN+rVV10": -0.26, "optB88-vdW": -0.35, "RPBE": 0.79, "range": "1.14 eV, 304% of their mean size (0.25 eV without RPBE)", "signs": "differ, but only by RPBE's"}, "entrance": "PET-MAD pressed the molecule through the layer onto the slab and lifted it off in several ways, and DFT relaxed only the highest point of the lowest one or two, with the height of its centre held and springs that keep its bonds from stretching far, which can raise it. A point whose layer then moved by over 0.8 Å is passed over, so the easiest way in may be lower. It lay 4.5 Å from the slab, and at -0.73 eV against the free molecule in rev-vdW-DF2. So no clear barrier over the gas was seen, but the potential may hide one further in.", "rates": {"about": "By transition-state theory, at kT/h over the highest in free energy of the top and the two sides, with no tunnelling, diffusion or count of equivalent paths. Where two fragments meet, a constant is per site, and is to be multiplied by both coverages. The adsorbate's atoms vibrate harmonically on a rigid slab, with imaginary modes and those under 50 cm⁻¹ raised to that, which understates the entropy of what is loosely bound. They leave out the layer's own vibrations and the entropy of its arrangements. The products apart have no energy here, so no rise to them is counted.", "°C": [200, 300, 400], "forward": {"rev-vdW-DF2_zero_point_change_to_the_top_eV": -0.03, "rev-vdW-DF2_prefactor_over_the_top_at_300_°C_per_s": "3.6e+14", "log10_rate_constant_per_s": {"rev-vdW-DF2": [10.3, 11.1, 11.7], "r²SCAN+rVV10": [8.5, 9.6, 10.4], "optB88-vdW": [10.5, 11.3, 11.8], "RPBE": [13.0, 13.1, 13.1], "range": [4.5, 3.5, 2.7], "range_without_RPBE": [2.0, 1.7, 1.4]}}, "from_the_gas": {"about": "Of an ideal gas that is trapped at every collision, and then either leaves or takes this step, on 15 sites a nm². It assumes a free way to where the path begins, which may be a ready hole in the layer, so the real chance may be orders of magnitude lower.", "collisions_per_site_and_s_at_10_Pa": [4600.0, 4200.0, 3800.0], "log10_chance_per_collision_if_the_way_in_is_free": {"rev-vdW-DF2": [0.0, 0.0, 0.0], "r²SCAN+rVV10": [0.0, 0.0, 0.0], "optB88-vdW": [0.0, 0.0, 0.0], "RPBE": [-20.6, -18.2, -16.4], "range": [20.6, 18.2, 16.4], "range_without_RPBE": [0.0, 0.0, 0.0]}}}, "in_rev-vdW-DF2": {"apart": {"Rh(acac)(cod)*": "Rh to 2 Rh; C to 1 Rh (×3); O to 1 Rh (×2)"}, "along_the_path": {"before": {"eV_against_the_top_on_the_structures_mesh": -0.19, "parting_Rh1–O15_Å": 2.14, "bonded": "Rh to 3 Rh; O to 1 Rh (×2); C to 1 Rh; H to 1 Rh"}, "top": {"eV_against_the_top_on_the_structures_mesh": 0.0, "parting_Rh1–O15_Å": 2.69, "bonded": "Rh to 3 Rh; O to 1 Rh (×2); C to 1 Rh"}, "after": {"eV_against_the_top_on_the_structures_mesh": -0.28, "parting_Rh1–O15_Å": 3.18, "bonded": "Rh to 3 Rh; O to 1 Rh (×2); C to 1 Rh"}}, "at_the_top": {"bonds_to_the_slab_Å": {"Rh1–Rh(s)": [2.62, 2.62, 3.08], "O7–Rh(s)": [2.1], "C8–Rh(s)": [2.19], "O15–Rh(s)": [2.11]}, "own_bonds_Å": {"C2–C6": 1.5, "C6–O7": 1.28, "C6–C8": 1.46, "C8–C10": 1.46, "C10–C11": 1.5, "C10–O15": 1.27, "Rh1–C16": 2.18, "Rh1–C18": 2.19, "C16–C18": 1.41, "C18–C20": 1.5, "C20–C23": 1.53, "Rh1–C26": 2.15, "C23–C26": 1.52, "Rh1–C28": 2.13, "C26–C28": 1.42, "C28–C30": 1.5, "C16–C33": 1.52, "C30–C33": 1.54}, "bader_charge_e": 0.3, "bader_charges_e": {"Rh1": 0.35, "C2": -0.01, "C6": 0.77, "O7": -1.08, "C8": -0.13, "C10": 0.77, "C11": 0.0, "O15": -1.09, "C16": -0.09, "C18": -0.07, "C20": 0.05, "C23": 0.05, "C26": -0.07, "C28": -0.06, "C30": 0.05, "C33": 0.05}, "work_function_eV": {"the_layer_alone": 6.86, "with_it": 5.15}, "wavenumbers_cm-1": "47i 26 46 57 69 77 79 83 92 102 125 146 155 168 182 198 222 247 254 266 274 315 336 353 380 407 421 442 455 483 526 527 555 626 657 670 750 765 809 814 834 845 855 875 886 929 941 953 965 966 972 984 986 989 1002 1050 1068 1130 1149 1161 1166 1182 1198 1208 1222 1277 1283 1305 1314 1323 1336 1338 1340 1358 1385 1386 1398 1409 1411 1416 1436 1438 1446 1456 1465 1470 2854 2904 2919 2922 2925 2960 2961 2962 2971 2996 3000 3001 3011 3021 3051 3053 3061 3068 3072", "to_the_nearest_spectators_Å": ["H9–O(l) 2.23", "H24–O(l) 2.53", "H27–C(l) 2.57"], "structure_Å": "Rh1 0.00 0.00 2.06; C2 -2.28 5.27 3.13; H3 -2.05 5.00 4.17; H4 -1.53 6.00 2.82; H5 -3.29 5.71 3.11; C6 -2.19 4.01 2.32; O7 -1.02 3.61 1.99; C8 -3.40 3.21 2.14; H9 -4.27 3.70 2.59; C10 -3.40 1.77 2.40; C11 -4.42 1.22 3.35; H12 -4.10 1.46 4.38; H13 -4.50 0.13 3.25; H14 -5.40 1.70 3.20; O15 -2.50 0.98 1.97; C16 -0.11 1.10 3.94; H17 -1.02 1.69 3.84; C18 1.00 1.56 3.22; H19 0.86 2.50 2.67; C20 2.43 1.15 3.42; H21 2.91 1.79 4.19; H22 2.97 1.38 2.48; C23 2.58 -0.34 3.73; H24 3.59 -0.67 3.47; H25 2.46 -0.54 4.81; C26 1.58 -1.17 2.95; H27 2.04 -1.79 2.17; C28 0.32 -1.63 3.40; H29 -0.09 -2.52 2.91; C30 -0.31 -1.29 4.73; H31 -1.39 -1.49 4.64; H32 0.06 -2.00 5.50; C33 -0.08 0.17 5.15; H34 0.87 0.28 5.69; H35 -0.87 0.47 5.85; Rh(s) -0.73 -1.17 -0.16; Rh(s) 1.91 -1.10 -0.09; Rh(s) 0.62 1.21 -0.18; Rh(s) -0.77 3.49 -0.09; Rh(s) -3.43 3.51 -0.03; Rh(s) -2.06 1.15 -0.09; O(l) -6.17 4.87 2.56; O(l) 4.57 -2.82 2.58; C(l) 1.94 -4.23 1.37"}}, "notes": ["On the clean face, the Rh–O distance is already 2.63 Å in the minimum before the saddle, which is past what counts as a bond.", "In RPBE the reactant lies above the free molecule at this structure, so barriers and rates from that state mean little there."], "run_times": ["a search for a fragment's layers with the learned potential PET-MAD (162 atoms): 3,281 s on 16 vCPUs (AMD EPYC).", "anneals by molecular dynamics, and relaxations with a learned potential, and not DFT (118 atoms): 119 s on one shared H100.", "relaxations with a learned potential, and not DFT (118 atoms): 2 s on one shared H100.", "rev-vdW-DF2 relaxation of a slab in our DFT code, 4 runs (118 atoms): 148 to 1,410 s each on 16 vCPUs (AMD EPYC, Intel Xeon).", "rev-vdW-DF2 single point on a slab in our DFT code, with a search for lower electronic states, 3 runs (118 to 153 atoms): 72 to 3,181 s each on 16 vCPUs (AMD EPYC, Intel Xeon).", "a search for a fragment's poses with the learned potential PET-MAD (135 atoms): 2,110 s on 16 vCPUs (AMD EPYC).", "a search for a step's saddles with the learned potential PET-MAD, 2 runs (135 to 153 atoms): 2,506 to 3,293 s each on 16 vCPUs (AMD EPYC, Intel Xeon).", "a search for a fragment's poses among spectators with the learned potential PET-MAD (153 atoms): 4,240 s on 16 vCPUs (Intel Xeon).", "rev-vdW-DF2 search for a saddle and its ends in our DFT code, with the learned potential PET-MAD choosing the steps (153 atoms): 6,777 s on 16 vCPUs (Intel Xeon).", "r²SCAN+rVV10 single point on a slab in our DFT code, with a search for lower electronic states, 2 runs (118 to 153 atoms): 504 to 1,040 s each on 16 vCPUs (AMD EPYC, Intel Xeon).", "optB88-vdW single point on a slab in our DFT code, with a search for lower electronic states, 2 runs (118 to 153 atoms): 162 to 412 s each on 16 vCPUs (AMD EPYC, Intel Xeon).", "RPBE single point on a slab in our DFT code, with a search for lower electronic states, 2 runs (118 to 153 atoms): 99 to 343 s each on 16 vCPUs (AMD EPYC, Intel Xeon).", "rev-vdW-DF2 force constants of an adsorbate by finite differences in our DFT code, 6 runs (153 atoms): 1,262 to 2,916 s each on 16 vCPUs (AMD EPYC, Intel Xeon)."]}